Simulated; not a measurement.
{"series": "XPS lines: Interstitials at interface 1, in a stack of monoclinic HfO₂(010) between TiN(001) electrodes with 7.5 more O per nm², by the element", "what_changes": "the element. The atom with the hole differs too, as each member says", "about": "These values are gathered from the members' own records, and the series may have further members that aren't given here. A pair of members is compared in the methods that have both. The methods disagree on it if two put it in opposite orders, each by more than any stated margin, and it's otherwise too close to tell if one is within that margin. Signs are counted likewise. A percentage is null where the mean size is within the margin. Agreement between methods doesn't show that they're right.", "quantities": [{"quantity": "the change that the defect makes in an atom's Hf 4f binding energy, in eV", "methods_and_checks": ["XPS binding energies by ΔSCF in VASP 6.6.1, with plane waves to 420 eV and PAW potentials, in the meta-GGA r²SCAN, the meta-GGA LAK and the GGA PBEsol, each self-consistent. A binding energy is the total energy with one core electron taken from one atom, less the ground state's, with the atoms held. The valence electrons relax about the hole. The hole is spherical and has no spin, and the other core electrons are frozen, so there are no multiplets, spin–orbit splittings, satellites or widths. The structures were relaxed beforehand in our DFT code's r²SCAN. The runs have the one k-point (¼, ¼, 0), 0.2 eV of Gaussian smearing and no spin. The electron goes to the Fermi level, so the cell stays neutral. The hole's periodic images are removed by this study's own model of a Gaussian charge between grounded plates, with the oxide's calculated optical permittivity. The metal's electrons screen the hole, partly on its own atom, whose gain is counted in the bands within about 1 eV of the Fermi level. Holes are made only in the metal and within about 5.5 Å of it, since in so small a cell a further one and its images can pull the oxide's conduction band down to the Fermi level. The defect has the lowest form that a search found near its site, from starts that were built by rule or proposed by learned potentials. It's named as it was built, and its bonds show what it became. Only a few of the added and near atoms have a hole. Most near ones were picked for a bond to an added atom or for the largest change of their potential in our DFT code, so they aren't typical. The Fermi level sets its charge. Its own images are removed by that model too, with the static permittivity and a charge that is fitted to the far atoms' levels. Each binding energy is calculated as a difference from the same line in a gas. A shift uses no measured value. Against measurements, this study's HSE06 values (r²SCAN's at metals) were off on average by 0.32 eV (28.4%) in 55 shifts of atoms at interfaces or defects (with the right sign in 50 of the 51 of 0.3 eV or more), 0.33 eV (12.1%) in 16 shifts between layers (with the right sign in 16 of the 16 of 0.3 eV or more) and 0.42 eV (42% of a typical shift of 1 eV) in 38 lines counted from another element's or from a metal's Fermi level. Our marks are 25% with nine right signs in ten for each of the first two groups, and 0.5 eV for the third. By those, the first misses. Without GeO₂'s values, whose miss led us to change Ge's PAW file, the first group was 0.29 eV (26.6%) off, and the first misses. 49 more measured values have no calculated one. A measured peak's assignment to a bonding is itself often inferred, and some were measured on another shell, as Ga's and Ge's 3d. As a test of the frozen core, HSE06's shifts between gas molecules were set against all-electron ΔSCF in PySCF: Hf 4f was, on average over 3 shifts, 0.29 eV (21%) too large. Each value is one atom's, in one small model, and atoms of one bonding differ by a few tenths of an eV in a glass. The core is frozen but for the hole."], "members": [{"member": "interstitial F, 0.6 Å outside the electrode's outer plane at interface 1: Hf130, bonded to the added F, with bonds to seven O and one F", "note": "With the defect, N107 lies 1.3 Å from its own site in the clean stack; 15 bonds beyond the defect's own atoms have formed or broken, so the changes include a rearrangement of the stack.", "r²SCAN": 0.25, "LAK": 0.25, "PBEsol": 0.23}, {"member": "interstitial H, 2.1 Å into the monoclinic HfO₂(010) from the electrode's outer plane at interface 1: Hf130, 3.1 Å from the defect's centre, with bonds to seven O", "r²SCAN": 0.35, "LAK": 0.34, "PBEsol": 0.33}], "agreement": {"margin": 0.1, "all methods": {"on_each_member's_sign": {"agree": 2, "disagree": 0}, "on_each_pair's_order": {"agree": 0, "disagree": 0, "too_close_to_tell": 1}}, "LAK against r²SCAN": {"on_each_member's_sign": {"agree": 2, "disagree": 0}, "on_each_pair's_order": {"agree": 0, "disagree": 0, "too_close_to_tell": 1}, "mean_difference": -0.005, "mean_absolute_difference_as_percent_of_the_mean_size": 1.7, "mean_absolute_difference_in_changes_between_members_as_percent_of_their_mean_size": null}, "PBEsol against r²SCAN": {"on_each_member's_sign": {"agree": 2, "disagree": 0}, "on_each_pair's_order": {"agree": 0, "disagree": 0, "too_close_to_tell": 1}, "mean_difference": -0.02, "mean_absolute_difference_as_percent_of_the_mean_size": 6.7, "mean_absolute_difference_in_changes_between_members_as_percent_of_their_mean_size": null}}}, {"quantity": "the change that the defect makes in an atom's N 1s binding energy, in eV", "methods_and_checks": ["XPS binding energies by ΔSCF in VASP 6.6.1, with plane waves to 420 eV and PAW potentials, in the meta-GGA r²SCAN, the meta-GGA LAK and the GGA PBEsol, each self-consistent. A binding energy is the total energy with one core electron taken from one atom, less the ground state's, with the atoms held. The valence electrons relax about the hole. The hole is spherical and has no spin, and the other core electrons are frozen, so there are no multiplets, spin–orbit splittings, satellites or widths. The structures were relaxed beforehand in our DFT code's r²SCAN. The runs have the one k-point (¼, ¼, 0), 0.2 eV of Gaussian smearing and no spin. The electron goes to the Fermi level, so the cell stays neutral. The hole's periodic images are removed by this study's own model of a Gaussian charge between grounded plates, with the oxide's calculated optical permittivity. The metal's electrons screen the hole, partly on its own atom, whose gain is counted in the bands within about 1 eV of the Fermi level. Holes are made only in the metal and within about 5.5 Å of it, since in so small a cell a further one and its images can pull the oxide's conduction band down to the Fermi level. The defect has the lowest form that a search found near its site, from starts that were built by rule or proposed by learned potentials. It's named as it was built, and its bonds show what it became. Only a few of the added and near atoms have a hole. Most near ones were picked for a bond to an added atom or for the largest change of their potential in our DFT code, so they aren't typical. The Fermi level sets its charge. Its own images are removed by that model too, with the static permittivity and a charge that is fitted to the far atoms' levels. Each binding energy is calculated as a difference from the same line in a gas, and put on an absolute scale by the measured N 1s at 405.56 eV in NH₃ (as given in Huang, J. Chem. Theory Comput., 20, 7990, 2024). A shift uses no measured value. Against measurements, this study's HSE06 values (r²SCAN's at metals) were off on average by 0.32 eV (28.4%) in 55 shifts of atoms at interfaces or defects (with the right sign in 50 of the 51 of 0.3 eV or more), 0.33 eV (12.1%) in 16 shifts between layers (with the right sign in 16 of the 16 of 0.3 eV or more) and 0.42 eV (42% of a typical shift of 1 eV) in 38 lines counted from another element's or from a metal's Fermi level. Our marks are 25% with nine right signs in ten for each of the first two groups, and 0.5 eV for the third. By those, the first misses. Without GeO₂'s values, whose miss led us to change Ge's PAW file, the first group was 0.29 eV (26.6%) off, and the first misses. 49 more measured values have no calculated one. A measured peak's assignment to a bonding is itself often inferred, and some were measured on another shell, as Ga's and Ge's 3d. As a test of the frozen core, HSE06's shifts between gas molecules were set against all-electron ΔSCF in PySCF: N 1s was, on average over 5 shifts, 0.07 eV (2%) off. Each value is one atom's, in one small model, and atoms of one bonding differ by a few tenths of an eV in a glass. The core is frozen but for the hole."], "members": [{"member": "interstitial F, 0.6 Å outside the electrode's outer plane at interface 1: N107, 2.4 Å from the defect's centre, with bonds to four Ti", "note": "With the defect, N107 lies 1.3 Å from its own site in the clean stack; 15 bonds beyond the defect's own atoms have formed or broken, so the changes include a rearrangement of the stack.", "r²SCAN": -0.68, "LAK": -0.7, "PBEsol": -0.65}, {"member": "interstitial N, in the electrode's outer plane at interface 1: N107, bonded to the added N, with bonds to three Ti and one N", "note": "With the defect, 11 bonds beyond the defect's own atoms have formed or broken, so the changes include a rearrangement of the stack.", "r²SCAN": 1.18, "LAK": 1.2, "PBEsol": 1.1}, {"member": "interstitial O, 0.3 Å into the electrode from the electrode's outer plane at interface 1: N100, 2.6 Å from the defect's centre, with bonds to three Ti and one N", "note": "With the defect, N100 lies 2.1 Å from its own site in the clean stack; the added O305 has taken the site of N100; 12 bonds beyond the defect's own atoms have formed or broken, so the changes include a rearrangement of the stack.", "r²SCAN": 1.5, "LAK": 1.54, "PBEsol": 1.39}], "agreement": {"margin": 0.1, "all methods": {"on_each_member's_sign": {"agree": 3, "disagree": 0}, "on_each_pair's_order": {"agree": 3, "disagree": 0}}, "LAK against r²SCAN": {"on_each_member's_sign": {"agree": 3, "disagree": 0}, "on_each_pair's_order": {"agree": 3, "disagree": 0}, "mean_difference": 0.0133, "mean_absolute_difference_as_percent_of_the_mean_size": 2.4, "mean_absolute_difference_in_changes_between_members_as_percent_of_their_mean_size": 2.8}, "PBEsol against r²SCAN": {"on_each_member's_sign": {"agree": 3, "disagree": 0}, "on_each_pair's_order": {"agree": 3, "disagree": 0}, "mean_difference": -0.0533, "mean_absolute_difference_as_percent_of_the_mean_size": 6.5, "mean_absolute_difference_in_changes_between_members_as_percent_of_their_mean_size": 6.4}}}, {"quantity": "the change that the defect makes in an atom's Ti 2p binding energy, in eV", "methods_and_checks": ["XPS binding energies by ΔSCF in VASP 6.6.1, with plane waves to 420 eV and PAW potentials, in the meta-GGA r²SCAN, the meta-GGA LAK and the GGA PBEsol, each self-consistent. A binding energy is the total energy with one core electron taken from one atom, less the ground state's, with the atoms held. The valence electrons relax about the hole. The hole is spherical and has no spin, and the other core electrons are frozen, so there are no multiplets, spin–orbit splittings, satellites or widths. The structures were relaxed beforehand in our DFT code's r²SCAN. The runs have the one k-point (¼, ¼, 0), 0.2 eV of Gaussian smearing and no spin. The electron goes to the Fermi level, so the cell stays neutral. The hole's periodic images are removed by this study's own model of a Gaussian charge between grounded plates, with the oxide's calculated optical permittivity. The metal's electrons screen the hole, partly on its own atom, whose gain is counted in the bands within about 1 eV of the Fermi level. Holes are made only in the metal and within about 5.5 Å of it, since in so small a cell a further one and its images can pull the oxide's conduction band down to the Fermi level. The defect has the lowest form that a search found near its site, from starts that were built by rule or proposed by learned potentials. It's named as it was built, and its bonds show what it became. Only a few of the added and near atoms have a hole. Most near ones were picked for a bond to an added atom or for the largest change of their potential in our DFT code, so they aren't typical. The Fermi level sets its charge. Its own images are removed by that model too, with the static permittivity and a charge that is fitted to the far atoms' levels. Each binding energy is calculated as a difference from the same line in a gas, and put on an absolute scale by the measured Ti 2p₃/₂ at 465.4 eV in TiCl₄ (as given in Kahk, Faraday Discuss., 236, 364, 2022). A shift uses no measured value. Against measurements, this study's HSE06 values (r²SCAN's at metals) were off on average by 0.32 eV (28.4%) in 55 shifts of atoms at interfaces or defects (with the right sign in 50 of the 51 of 0.3 eV or more), 0.33 eV (12.1%) in 16 shifts between layers (with the right sign in 16 of the 16 of 0.3 eV or more) and 0.42 eV (42% of a typical shift of 1 eV) in 38 lines counted from another element's or from a metal's Fermi level. Our marks are 25% with nine right signs in ten for each of the first two groups, and 0.5 eV for the third. By those, the first misses. Without GeO₂'s values, whose miss led us to change Ge's PAW file, the first group was 0.29 eV (26.6%) off, and the first misses. 49 more measured values have no calculated one. A measured peak's assignment to a bonding is itself often inferred, and some were measured on another shell, as Ga's and Ge's 3d. As a test of the frozen core, HSE06's shifts between gas molecules were set against all-electron ΔSCF in PySCF: Ti 2p was, in one shift, 0.29 eV (7%) too large. Each value is one atom's, in one small model, and atoms of one bonding differ by a few tenths of an eV in a glass. The core is frozen but for the hole."], "members": [{"member": "interstitial F, 0.6 Å outside the electrode's outer plane at interface 1: Ti112, bonded to the added F, with bonds to three N, three O and one F", "note": "With the defect, N107 lies 1.3 Å from its own site in the clean stack; 15 bonds beyond the defect's own atoms have formed or broken, so the changes include a rearrangement of the stack.", "r²SCAN": -0.17, "LAK": -0.18, "PBEsol": -0.18}, {"member": "interstitial N, in the electrode's outer plane at interface 1: Ti119, bonded to the added N, with bonds to four O and three N", "note": "With the defect, 11 bonds beyond the defect's own atoms have formed or broken, so the changes include a rearrangement of the stack.", "r²SCAN": -0.04, "LAK": -0.03, "PBEsol": -0.08}, {"member": "interstitial O, 0.3 Å into the electrode from the electrode's outer plane at interface 1: Ti85, bonded to the added O, with bonds to five N and one O", "note": "With the defect, N100 lies 2.1 Å from its own site in the clean stack; the added O305 has taken the site of N100; 12 bonds beyond the defect's own atoms have formed or broken, so the changes include a rearrangement of the stack.", "r²SCAN": -0.12, "LAK": -0.13, "PBEsol": -0.07}], "agreement": {"margin": 0.1, "all methods": {"on_each_member's_sign": {"agree": 1, "disagree": 0, "too_close_to_tell": 2}, "on_each_pair's_order": {"agree": 0, "disagree": 0, "too_close_to_tell": 3}}, "LAK against r²SCAN": {"on_each_member's_sign": {"agree": 2, "disagree": 0, "too_close_to_tell": 1}, "on_each_pair's_order": {"agree": 1, "disagree": 0, "too_close_to_tell": 2}, "mean_difference": -0.00333, "mean_absolute_difference_as_percent_of_the_mean_size": 9.1, "mean_absolute_difference_in_changes_between_members_as_percent_of_their_mean_size": null}, "PBEsol against r²SCAN": {"on_each_member's_sign": {"agree": 1, "disagree": 0, "too_close_to_tell": 2}, "on_each_pair's_order": {"agree": 0, "disagree": 0, "too_close_to_tell": 3}, "mean_difference": 0.0, "mean_absolute_difference_as_percent_of_the_mean_size": 30.3, "mean_absolute_difference_in_changes_between_members_as_percent_of_their_mean_size": null}}}]}